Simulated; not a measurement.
{"title": "Diffusion of Al through NbC, by Nb vacancies", "series": ["Al in conducting carbides, on a metal's site", "Guests in NbC, on the Nb site"], "method": "Plane-wave PAW DFT in our DFT code, in a neutral periodic cell of the ideal crystal, of fixed size, at 0 K, with no zero-point energy or spin–orbit coupling. The learned potential PET-OMat-S 1.0 proposed starting structures, and gives none of the values. r²SCAN relaxed them with quicker settings: a 2×2×2 k-mesh, a smearing of 0.2 eV, coarser grids, larger cores for a host's late metals, and plane waves that fade out around 390 eV. r²SCAN's energies are single points at those structures, on a 5×5×5 mesh (interpolated from a coarser one) with that cutoff at 390 eV and a search for lower electronic and magnetic states, and are extrapolated from a smearing of 0.1 eV to none. PBEsol, RPBE and optB86b-vdW gave single points on the coarse mesh, with spin only where r²SCAN has moments and with those structures stretched to each one's own lattice, and take r²SCAN's correction for the mesh. HSE06 did likewise at r²SCAN's lattice, for r²SCAN's lowest form and highest saddle alone, though a hybrid on so coarse a mesh is unreliable in a conductor.", "search": "The potential found 31 forms and tried 136 paths between them. r²SCAN then made 17 relaxations, screened the saddles that could matter by single points, and made 7 climbing-image elastic bands, from bent starts. No saddle's vibrations were calculated. The search allows one vacancy, within 5.8 Å of the guest, and at most one host atom on a wrong site, so it leaves out clusters of vacancies. This is diffusion through the perfect lattice, while in a real film grain boundaries are often much faster.", "definitions": "The migration barrier is the highest saddle of the lowest path found on which the guest can travel without end, over the defect's lowest form. The pair has to travel as a whole, so the vacancy must also get round the guest, or leave it and come back. A binding energy is positive where the two attract. The activation energies are the highest saddle over the lone guest on its site, with and without the cost of making the vacancy, and hold at low temperature while few guests are paired. But where a vacancy costs less than the binding energy, most guests on these sites are paired in equilibrium, so the one with equilibrium vacancies counts from the pair, and equals the migration barrier. Clusters aren't allowed for. A guest that prefers another sort of site has to pay that difference too. A removed host atom goes to a reservoir at either of two limits. Each is where the host meets that pure element (body-centred cubic Nb; diamond) or, if that comes first, where the other element's vacancies cost nothing. Each method has its own limits, which are named as in r²SCAN. These are outer bounds, which ignore antisites, the host's other compounds and any that the guest would form. A relaxation volume is by how much the defect would swell a free crystal, and directions are on the conventional cell's three axes.", "known_errors": "Against measurements, the main method's activation energies with equilibrium vacancies, taken at a pure element's chemical potential or midway between the two and not at these records' narrower limits, were 51% off on average (2.25 eV, and at worst 101% too high, for Mo in MoSi₂) for 10 cases in TiC, ZrC, NbC, NiAl, MoSi₂, TiSi₂, CoSi₂ and TiN, and 9 were too high. That misses our mark for the values. The other functionals erred alike. The cell's size and the search's limits explain a part. The rest, which wasn't tested, is probably that real samples are off stoichiometry, and diffuse by clusters of defects or along boundaries. So diffusion in a real film may be many decades faster. The barrier wasn't checked apart from the other terms. In tests, a final mesh 1.6 times as dense moved 9 barriers by 0.01 eV on average (0.4% of their size, and 0.03 eV at most), and 21 vacancies' formation energies by 0.03 eV on average (1.4% of their size, and 0.13 eV at most). Cells of twice the size moved 14 barriers by 0.09 eV on average (3.0% of their size, and 0.39 eV at most), and 12 vacancies' formation energies by 0.07 eV on average (2.3% of their size, and 0.29 eV at most). VASP in our DFT code's place moved 7 barriers by 0.01 eV on average (0.3% of their size, and 0.02 eV at most), and 4 vacancies' formation energies by 0.01 eV on average (0.3% of their size, and 0.02 eV at most). The search can miss a lower path or form. Of 53 routes that a test searched again, twice as hard and with other potentials, 4 ended with a saddle or a resting form over 0.1 eV lower, and 2 with one that much higher, by up to 23% of the barrier. Binding energies are less sure in proportion. The denser mesh moved 7 of them by 0.03 eV on average (9% of their size, and 0.06 eV at most), and the larger cells moved 10 by 0.04 eV (10%, and 0.14 eV at most).", "host": {"name": "NbC", "structure": "rock salt", "space_group": "Fm-3m (225)", "r²SCAN lattice constants, Å": [4.482, 4.482, 4.482], "r²SCAN bulk modulus, GPa": 311, "supercell": "128 sites, at least 12.68 Å from their images", "formation energy, eV per atom": {"r²SCAN": -0.69, "PBEsol": -0.63, "RPBE": -0.61, "optB86b-vdW": -0.65}, "r²SCAN mean Bader charges, e": {"Nb": 1.85, "C": -1.85}, "r²SCAN chemical potentials, in eV from the pure elements'": {"Nb-rich (where C vacancies cost nothing)": {"Nb": -1.32, "C": -0.06}, "C-rich": {"Nb": -1.38, "C": 0.0}}}, "values": {"migration barrier, eV": {"r²SCAN": 4.55, "PBEsol": 4.89, "RPBE": 4.41, "optB86b-vdW": 4.71, "HSE06": 4.55}, "vacancy's formation energy, eV": {"against pure Nb": {"r²SCAN": 4.43, "PBEsol": 4.94, "RPBE": 4.22, "optB86b-vdW": 4.68}, "Nb-rich (where C vacancies cost nothing)": {"r²SCAN": 3.11, "optB86b-vdW": 3.5}, "C-rich": {"r²SCAN": 3.04, "optB86b-vdW": 3.38}}, "activation energy with equilibrium vacancies, eV": {"Nb-rich (where C vacancies cost nothing)": {"r²SCAN": 7.7, "optB86b-vdW": 8.28}, "C-rich": {"r²SCAN": 7.64, "optB86b-vdW": 8.15}}, "binding energy of the lowest pair, eV": {"r²SCAN": -0.04, "PBEsol": -0.06, "RPBE": -0.06, "optB86b-vdW": -0.06}, "activation energy at a fixed concentration of vacancies, eV": {"r²SCAN": 4.59, "PBEsol": 4.95, "RPBE": 4.48, "optB86b-vdW": 4.77}, "r²SCAN binding energy of a pair 5.49 Å apart, eV": -0.07, "the path's highest hop that moves the guest": {"in which": "the guest moves 2.89 Å", "its top over the lowest pair, eV": {"r²SCAN": 2.0, "PBEsol": 2.19, "RPBE": 1.94, "optB86b-vdW": 2.06}}, "directions": "That barrier is for travel in all three dimensions.", "agreement": "r²SCAN, PBEsol, RPBE and optB86b-vdW put the migration barrier from 4.41 to 4.89 eV, a spread of 11% of r²SCAN's value."}, "rates": {"about": "Each is log₁₀ of a rate in s⁻¹, as ν exp(−E/kT) with that functional's energy. ν is 4.9 THz, the frequency in a sine-shaped well of the limiting hop's r²SCAN height, length and mass. That leaves out the entropy and the number of equivalent hops, which can add two or more decades, and an error of 0.1 eV is 0.75 decades at 400 °C.", "one pair's passages over the highest saddle": {"100 °C": {"r²SCAN": -48.7, "PBEsol": -53.3, "RPBE": -46.9, "optB86b-vdW": -51.0}, "400 °C": {"r²SCAN": -21.4, "PBEsol": -23.9, "RPBE": -20.4, "optB86b-vdW": -22.6}, "800 °C": {"r²SCAN": -8.7, "PBEsol": -10.3, "RPBE": -8.0, "optB86b-vdW": -9.4}}}, "the lowest form, in r²SCAN": {"form": "The guest is on a site of Nb, 0.01 Å from its centre. Empty site: Nb (4.5 Å from the guest).", "guest's nearest atoms' distances, Å": {"C": [2.13, 2.18, 2.21, 2.21, 2.21, 2.21]}, "guest's Bader charge, e": 2.47, "guest's Bader volume, Å³": 3.8, "guest's moment, μB": 0.0, "relaxation volume, Å³": -5.8, "atoms around the guest (x y z from it, Å)": "C 2.13 0.00 0.00; C -2.18 0.00 0.00; C 0.00 -2.21 0.00; C 0.00 0.00 2.21; C 0.00 0.00 -2.21; C 0.00 2.21 0.00; Nb -2.23 -2.22 -0.01; Nb -2.24 0.00 -2.22; Nb -0.01 2.23 2.23; Nb -2.24 0.01 2.22; Nb -2.24 2.22 0.01; Nb 0.02 -2.23 -2.23; Nb 0.01 -2.23 2.23; Nb 0.01 2.23 -2.23; Nb 2.29 -2.18 -0.01; Nb 2.30 2.17 0.00; Nb 2.30 0.00 2.17; Nb 2.30 -0.01 -2.18"}, "the highest saddle, in r²SCAN": {"on a hop in which": "an atom of Nb moves 3.02 Å", "that atom's nearest atoms' distances, Å": {"C": [1.96, 2.01, 2.17, 2.19]}, "guest's nearest atoms' distances, Å": {"C": [2.01, 2.1, 2.11, 2.23, 2.26, 2.61], "Nb": [2.6]}, "guest's Bader charge, e": 2.42, "guest's Bader volume, Å³": 3.8, "guest's moment, μB": 0.0, "relaxation volume, Å³": 2.4, "atoms around the guest (x y z from it, Å)": "C -0.12 -2.00 0.14; C -0.12 0.24 -2.08; C 2.10 0.24 0.14; C -2.20 0.30 0.25; C -0.22 0.29 2.23; Nb -1.17 1.96 1.24; C 0.11 2.60 -0.09; Nb -0.13 -2.04 -2.13; Nb 2.16 -2.02 0.15; Nb 2.11 0.24 -2.08; Nb -2.39 -1.97 0.15; Nb -0.12 -1.96 2.43; Nb -2.35 0.33 -2.09; Nb 2.11 0.33 2.37; Nb 2.16 2.51 0.18; Nb -0.17 2.53 -2.14"}, "path": {"about": "Energies here are r²SCAN's with the quicker settings, over form A, which is the lowest with the final ones. These hops can be repeated without end, and each round advances the guest by 1.58 Å along [1 0 1] on average.", "forms": {"A": {"energy, eV": 0.0, "form": "The guest is on a site of Nb, 0.01 Å from its centre. Empty site: Nb (4.5 Å from the guest)."}, "B": {"energy, eV": 0.26, "form": "The guest is on a site of Nb, 0.14 Å from its centre. Empty site: Nb (3.0 Å from the guest)."}}, "hops": [{"from": "B", "to": "B", "in which": "the guest moves 2.89 Å", "top, eV": 1.97}, {"from": "B", "to": "B", "in which": "an atom of Nb moves 3.02 Å", "top, eV": 4.41}]}, "notes_on_the_results": {"doubts": ["In PBEsol and RPBE, unlike r²SCAN, this ideal crystal would gain by forming vacancies or its elements at any chemical potentials, so they have no values at the limits. In PBEsol that may come only from a slight distortion of the perfect supercell."]}, "run_times": ["r²SCAN relaxation of the perfect supercell, in our DFT code (128 atoms): 99 s on 16 vCPUs (AMD EPYC).", "r²SCAN single points at the full cutoff, on the fine mesh with a search for lower electronic states, and on the coarse mesh, in our DFT code, 7 runs (127 to 128 atoms): 531 to 736 s each on 16 vCPUs (AMD EPYC, Intel Xeon).", "single points in PBEsol, RPBE, optB86b-vdW, in our DFT code, 4 runs (127 to 128 atoms): 96 to 376 s each on 8 vCPUs (AMD EPYC).", "relaxations of a reference crystal or molecule in each functional, in our DFT code, 8 runs (1 to 8 atoms): 4 to 11 s each on 8 vCPUs (AMD EPYC).", "a search for forms and paths with the learned potential PET-OMat-S 1.0, which only proposes structures (127 atoms): 2,657 s on 8 vCPUs (AMD EPYC).", "a stretch of the search for the lowest path, which is many r²SCAN relaxations and elastic bands, in our DFT code, 2 runs (127 atoms): 359 to 3,328 s each on 16 vCPUs (AMD EPYC, Intel Xeon).", "single points in HSE06, in our DFT code (127 atoms): 36 s on one H200.", "a search for single sites' forms with the learned potential PET-OMat-S 1.0, which only proposes structures, 2 runs (127 to 128 atoms): 123 to 439 s each on 4 vCPUs (AMD EPYC).", "r²SCAN relaxations of one site, in our DFT code, 2 runs (127 to 128 atoms): 361 to 807 s each on 8 vCPUs (AMD EPYC, Intel Xeon)."]}